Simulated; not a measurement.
{"formula": "Ho2Mo2C3", "space_group": "C2/m", "property": "Seebeck coefficient against doping and temperature", "of": {"carriers": "electrons"}, "method": {"name": "Boltzmann equation at a constant relaxation time, on HSE06's bands without spin–orbit coupling, as our own script fitted them to its levels and r²SCAN's", "program": "Our DFT code and BoltzTraP2 26.3.1", "known_error": "In our tests on five undoped semimetals at 300 K, it had the wrong sign in two, and missed the measured coefficients by 8 to 79 μV/K, while it gave another, Fe₂VAl, a false gap of about 1 eV. In later tests with our DFT code on ScAs and WSi₂, whose bands overlap by over 1 eV, it had the right signs, and missed their small coefficients by up to 7 μV/K. Our only test on a doped crystal whose bands overlap by over 0.1 eV in r²SCAN was Cu₃SbSe₄, which is really a semiconductor, and there it missed measured coefficients by up to 370 μV/K. Those tests were with spin–orbit coupling."}, "notes": ["Each mass is that of one parabolic band with as many electrons and the same conductivity or Seebeck coefficient. Those are of the electrons alone, and count the undoped crystal's own among them.", "The values without an axis are for grains of all orientations side by side. In so low a symmetry the axes are the conductivity's principal ones, which are found anew at each doping and temperature.", "While one sign of carrier conducts, the coefficient depends on how the relaxation time changes with energy, and not on its length. The second set of values has scattering in proportion to the density of states, which in doped crystals missed measurements by more, nearly always falling short, and sometimes had the wrong sign. Among undoped semimetals it had the measured sign in CoSi, NbP, NbAs, TaAs and ScAs, but on r²SCAN's bands not in Fe₂VAl.", "Doping only moves the Fermi level in the static crystal's bands, which is crude at 10²¹ per cm³. Phonon drag and polarons are left out, and whether the crystal can be so doped or so heated isn't calculated.", "The remaining notes are on the crystal's structure and ground state.", "Ho is calculated as trivalent, with its 4f electrons held in the core, so their moment and levels are left out. Its PAW file is pslibrary's, regenerated with an added f projector that was set by agreement with VASP."], "caution": "Some of these results are doubtful; see the notes after them.", "structure": {"cell": {"a": 11.666, "b": 3.326, "c": 5.689, "beta": 112.28}, "sites": [["Ho", "4i", 0.3898, 0, 0.1751], ["Mo", "4i", 0.157, 0, 0.326], ["C", "2a", 0, 0, 0], ["C", "4i", 0.2485, 0, 0.7338]], "relaxed_in": "r²SCAN", "starting_structure": "a measured one from the Crystallography Open Database"}, "values": {"seebeck_coefficient_microvolt_per_K": null}, "ground_state": {"method": "r²SCAN", "program": "our DFT code", "energy_above_hull_meV_per_atom": 0, "magnetic_order_without_4f_moments": "none"}, "notes_on_the_results": {"notes": ["The fit to HSE06's levels misses by more than our check allows. The interpolation misses further points by about 17 meV, which is more than our check allows. So the figures are only a guide, and aren't counted as this crystal's values.", "The bands are r²SCAN's, corrected by a fit to HSE06's own levels at 116 k-points. Near the edges the fit misses a point that is left out of it by about 37 meV, on average.", "The bands have an overlap of 1.34 eV, against an overlap of 1.19 eV in r²SCAN. A narrow gap or an overlap can change much with the method, and these results with it. The 4f electrons of Ho are held in the core. That leaves out their moments, which would scatter the carriers, and their levels, which may lie in the gap and trap them.", "Within 0.3 eV of their bottom, the conduction bands have minima at the zone-boundary point k = (1, 0, −0.5) (one valley) and at a point near k = (0.52, 0.48, −0.07) (4 valleys, 0.11 eV higher). Here k is in the reciprocal axes of the conventional cell. Near the valence band's top the fit misses one of HSE06's own levels by 51 meV. Valleys with a barrier of under 15 meV between them count as one.", "These bands leave out spin–orbit coupling, which our DFT code can't give with the PAW files that we made to hold 4f in the core. It would change the coefficient wherever it splits or moves a band's edge. In VASP's r²SCAN, the bands have an overlap of 1.16 eV with it, and an overlap of 1.15 eV without.", "BoltzTraP2 interpolated the bands from 660 k-points that symmetry leaves distinct, and misses further points in and around the overlap by about 17 meV.", "If the real crystal has a gap, even HSE06 may leave it too narrow or closed, since the structure was relaxed without one, which can move the bonds that set it.", "The undoped crystal's own electrons and holes change the coefficient by 10 μV/K or more up to 10²⁰ per cm³ at 300 K, up to 10²¹ at 600 K and up to 10²¹ at 900 K, and the second set's often at heavier doping and lower temperature too. Those values hang on the overlap, and on giving electrons and holes the same relaxation time.", "The undoped values hang on the overlap, and the coefficient above all on the assumption that electrons and holes have the same relaxation time.", "The highest power factor is sought among the dopings of 10¹⁷ to 10²¹ per cm³ that give the coefficient the carriers' own sign, and leave the Fermi level within 0.5 eV of the overlap. At 600 and 900 K it is still rising at one of those limits. At 300, 600 and 900 K its coefficient is under 100 μV/K in size, so the carriers' own conduction of heat would leave a poor thermoelectric.", "The remaining notes are on the crystal's structure and ground state.", "Learned potentials relaxed some other structures of this formula and put them higher, and DFT didn't calculate them, so one may still be lower."]}, "run_times": {"this_property": ["Our DFT code, r²SCAN single point with band energies, 4 runs (7 atoms, 540 k-points): from 16 s (bands at 28 k-points) to 21 s (bands at 121 k-points) on 4 vCPUs (AMD EPYC), summing to 72 s.", "Our DFT code, r²SCAN single point with band energies, 2 runs (7 atoms, 540 k-points): 9 s (bands at 268 k-points) and 11 s (bands at 303 k-points) on 16 vCPUs (AMD EPYC).", "Gaussian-process model of a hybrid's correction to the bands, 5 runs: 1 to 2 s each on 4 vCPUs, summing to 6 s.", "Our DFT code, HSE06 single point with band energies, 4 runs (7 atoms, 80 k-points, light settings): from 2.2 min (bands at 20 k-points) to 3.2 min (bands at 28 k-points) on 16 vCPUs (AMD EPYC), summing to 9.9 min.", "BoltzTraP2, band interpolation and Boltzmann transport (7 atoms, 8 bands, 660 irreducible k-points): 10 s on 4 vCPUs (Intel Xeon).", "BoltzTraP2, band interpolation and search for valleys (7 atoms, 8 bands, 660 irreducible k-points): 6 s on 4 vCPUs (Intel Xeon).", "Together these used 2.8 vCPU-hours."]}}